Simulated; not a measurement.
{"formula": "Y3Pt4Ga7", "space_group": "C2/m", "property": "optical response and colour of a metal", "method": {"name": "r²SCAN", "program": "dft", "known_error": "In our tests on 21 metals, its reflectance near 633 nm missed the measured one by 4 percentage points in the median, but by 19 to 28 in copper, TiN and AuAl₂, and in an earlier test by 38 in VN."}, "notes": ["The spectrum is that of independent particles, without local fields or spin–orbit coupling. The free electrons' damping isn't calculated, but taken as 0.1 eV. The transitions between bands are smeared by 0.1 eV, and their lifetimes, which would smooth peaks and dips, are left out.", "A reflectance is a flat surface's at normal incidence, and the colour is that of its mirror reflection in daylight. They and ε are means over polarisations. The film is free-standing and has that mean ε, and the sunlight is AM1.5G. The sphere is far smaller than the wavelength, and a value for a range is a mean over photon energy.", "The lowest plasmon is taken as the first energy at which ε₁ rises through zero with an ε₂ under 2, or under 5 if that zero is sharp. The strongest peak of energy loss can lie far higher. Over 8 eV ε₁ often grazes zero, so the plasmon can be many eV wide, and another zero could have counted. Its energy hasn't been tested against measurement."], "structure": {"cell": {"a": 15.791, "b": 4.242, "c": 9.361, "beta": 125.67}, "sites": [["Y", "2a", 0, 0, 0], ["Y", "4i", 0.3077, 0, 0.3032], ["Pt", "4i", 0.1231, 0, 0.8497], ["Pt", "4i", 0.3429, 0, 0.7172], ["Ga", "2c", 0, 0, 0.5], ["Ga", "4i", 0.154, 0, 0.427], ["Ga", "4i", 0.3208, 0, 0.9654], ["Ga", "4i", 0.4994, 0, 0.2874]], "relaxed_in": "r²SCAN", "starting_structure": "a calculated one from the Alexandria database"}, "values": {"unscreened_plasma_energy_of_free_electrons_eV": 3.74, "least_unscreened_plasma_energy_over_polarisations_eV": 2.67, "polarisation_of_plasmon_and_onset": "in the direction in which the crystal conducts best", "lowest_plasmon_eV": 14.69, "interband_onset_eV": null, "reflectance_percent": {"450 nm": 55, "550 nm": 60, "633 nm": 61, "650 nm": 62}, "permittivity_at_633_nm": {"ε1": -7.1, "ε2": 20}, "interband_ε2": {"0.5 eV": 82, "0.75 eV": 60, "1 eV": 46, "1.25 eV": 38, "1.5 eV": 30, "2 eV": 19, "3 eV": 11, "5 eV": 8.1}, "plasmonic_quality_−ε1/ε2_at_633_nm": 0.35, "colour_CIELAB": {"L*": 82, "a*": -1, "b*": 5, "C*": 5}, "sunlight_absorbed_by_an_opaque_piece_percent": 36, "daylight_through_a_10_nm_film_percent": 24, "width_of_hyperbolic_range_eV": 0.0, "absorption_of_a_small_sphere_in_water_um2_per_um3": {"400 to 700 nm": 18, "700 to 1350 nm": 4.2}, "mean_interband_ε2_from_800_to_2500_nm": 48}, "ground_state": {"method": "r²SCAN", "program": "dft", "energy_above_hull_meV_per_atom": 22, "magnetic_order": "none"}, "notes_on_the_results": {"notes": ["The free electrons' plasma energy is 3.74 eV (5.0 along b, 3.2 at 51° from a and 2.7 at 16° from c). The plasmon is given for light polarised in the direction in which the crystal conducts best. That polarisation's ε₁ first rises through zero at 3.59 eV, but with an ε₂ of 7.5 that is too damped to count as a plasmon. The lowest zero that is sharp, or has little loss, is the plasmon at 14.69 eV.", "For light polarised in the direction in which the crystal conducts best, the ε₂ of the transitions between bands is already over 1 at 0.3 eV, the lowest energy that is looked at, so no onset is given. A clear window, in which it stays under 1 just above the plasmon, is looked for only where the plasmon lies under 5 eV.", "At 633 nm, depending on the polarisation, the reflectance runs from 60 to 62%, a contrast of 2 points.", "The absorption of a small sphere of it in water has no strong, clear peak between 0.5 and 5 eV, but rises to 61 μm² per μm³ by 5 eV. The sphere's plasmon needs ε₁ near −3.5 and a small ε₂.", "From 3.59 eV to 4.73 eV, ε₁ is negative for one polarisation and positive for another, and that is the widest of several such stretches. But to count as hyperbolic it has to be larger in size than ε₂ in both, and no such range is 0.05 eV wide. Within that stretch it comes nearest at 4.28 eV, where ε is −1.9 + 9.5i at 59° from a and 2.0 + 8.4i along b."]}, "run_times": {"this_property": ["r²SCAN single point with independent-particle optics (14 atoms, 240 k-points, 120-point k-mesh for the optics, 210 bands, k·p interpolation between the k-points): 73 s on 16 vCPUs (AMD EPYC)."]}}